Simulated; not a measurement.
{"formula": "C13H16AgBrN2", "space_group": "P-1", "property": "Bader charges", "method": {"name": "r²SCAN+rVV10, with Bader's analysis of the density", "program": "our DFT code", "known_error": "In our tests on over 100 crystals, our DFT code's and VASP's mean charges of an element differed by 0.01 e in the median, and by about 0.3 e at most, in perchlorates, where our DFT code's match a calculation with all the electrons."}, "notes": ["Sites are numbered by element in the order of the structure's list, and are given only where an element's atoms differ by 0.05 e or more.", "A Bader charge is not an oxidation state: in a salt it's usually smaller, and in an alloy it also counts how the atoms share the space.", "Our own script averages the atoms' charges, and gives any maximum of the density on a bond between two like atoms of a non-metal or metalloid to those atoms.", "The remaining notes are on the crystal's structure and ground state.", "r²SCAN+rVV10 puts Cu's and Ag's filled d levels too high, so such a compound's gap is typically 0.6 to 1.1 eV too narrow, and can close."], "values": {"mean_charges_e": {"Ag": 0.4, "C": 0.16, "N": -1.35, "H": 0.05, "Br": -0.6}, "charges_of_unlike_sites_e": {"C1": 0.87, "C2": -0.04, "C3": 0.31, "C4": 0.0, "C5": 0.31, "C6": -0.01, "C7": 0.0, "C8": 0.37, "C9": -0.01, "C10": 0.37, "C11": -0.03, "C12": -0.04, "C13": -0.03, "H1": 0.06, "H2": 0.06, "H3": 0.06, "H4": 0.09, "H5": 0.03, "H6": 0.02, "H7": 0.02, "H8": 0.11, "H9": 0.04, "H10": 0.04, "H11": 0.01, "H12": 0.06, "H13": 0.15, "H14": 0.01, "H15": 0.03, "H16": 0.03}, "mean_basin_volumes_Å3": {"Ag": 25.2, "C": 10.3, "N": 11.0, "H": 6.7, "Br": 37.6}}, "structure": {"cell": {"a": 8.039, "b": 9.325, "c": 10.105, "alpha": 84.2, "beta": 72.64, "gamma": 67.39}, "sites": [["Ag", "2i", 0.2432, 0.0962, 0.105], ["C", "2i", 0.0008, 0.2859, 0.1916], ["C", "2i", 0.0083, 0.1288, 0.6463], ["C", "2i", 0.0157, 0.2687, 0.434], ["C", "2i", 0.0774, 0.803, 0.4577], ["C", "2i", 0.1103, 0.6267, 0.018], ["C", "2i", 0.183, 0.1275, 0.6427], ["C", "2i", 0.1877, 0.2769, 0.4298], ["C", "2i", 0.238, 0.5368, 0.6553], ["C", "2i", 0.2644, 0.8075, 0.4503], ["C", "2i", 0.2736, 0.5084, 0.7802], ["C", "2i", 0.2772, 0.0456, 0.7513], ["C", "2i", 0.2699, 0.2024, 0.5339], ["C", "2i", 0.2777, 0.3678, 0.3215], ["N", "2i", 0.0696, 0.6622, 0.6743], ["N", "2i", 0.1258, 0.6173, 0.8717], ["H", "2i", -0.0378, 0.6754, 0.0754], ["H", "2i", 0.0627, 0.9279, 0.2694], ["H", "2i", 0.1751, 0.51, 0.0543], ["H", "2i", 0.1817, 0.6996, 0.0336], ["H", "2i", 0.1794, 0.4875, 0.3183], ["H", "2i", 0.1805, 1.0145, 0.8396], ["H", "2i", 0.2791, 0.8134, 0.5533], ["H", "2i", 0.3137, 0.4793, 0.5562], ["H", "2i", 0.2829, 0.9078, 0.3916], ["H", "2i", 0.3359, 0.1161, 0.7892], ["H", "2i", 0.3786, 0.7037, 0.3968], ["H", "2i", 0.3245, 0.3173, 0.2176], ["H", "2i", 0.3862, 0.4197, 0.8133], ["H", "2i", 0.4013, 0.3713, 0.3431], ["H", "2i", 0.405, 0.2043, 0.5311], ["H", "2i", 0.3955, 0.938, 0.7101], ["Br", "2i", 0.4458, 0.8125, 0.0447]], "relaxed_in": "r²SCAN+rVV10", "starting_structure": "a measured one from the Crystallography Open Database"}, "ground_state": {"method": "r²SCAN+rVV10", "program": "our DFT code", "energy_above_hull_meV_per_atom": 172, "magnetic_order": "none"}, "notes_on_the_results": {"notes": ["The basins leave out 3% of the cell, where the density is under 0.001 electrons per bohr³."]}, "run_times": {"this_property": ["Our DFT code, r²SCAN+rVV10 single point with Bader charges (66 atoms, 75 k-points): 78 s on 16 vCPUs (Intel Xeon)."]}}